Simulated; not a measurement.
{"formula": "Cs2Ce2PuSe6", "space_group": "C2/m", "property": "Bader charges", "method": {"name": "r²SCAN+rVV10, with Bader's analysis of the density", "program": "our DFT code", "known_error": "In our tests on over 100 crystals, our DFT code's and VASP's mean charges of an element differed by 0.01 e in the median, and by about 0.3 e at most, in perchlorates, where our DFT code's match a calculation with all the electrons."}, "notes": ["A Bader charge is not an oxidation state: in a salt it's usually smaller, and in an alloy it also counts how the atoms share the space.", "Our own script averages the atoms' charges, and gives any maximum of the density on a bond between two like atoms of a non-metal or metalloid to those atoms.", "Electrons between the atoms, as in an electride, count as an atom's unless the density has a maximum there.", "The values leave out spin–orbit coupling.", "The remaining notes are on the crystal's structure and ground state.", "r²SCAN leaves the 4f electron of trivalent Ce at the Fermi level, which can make an insulator a metal. A partly filled 4f shell has several states in r²SCAN, and a calculation can end in one that is up to 0.1 eV per atom above the lowest.", "A partly filled 5f shell has several states in r²SCAN, and a calculation can end in one that is up to 0.1 eV per atom above the lowest, with another gap and another ranking of the magnetic orders.", "r²SCAN+rVV10 can give a metal moments that are too large, or that the real one lacks, and can choose the wrong order."], "caution": "The crystal's structure or ground state is in some doubt; see the notes after the results.", "values": {"mean_charges_e": {"Cs": 0.8, "Ce": 1.86, "Pu": 1.77, "Se": -1.18}, "mean_basin_volumes_Å3": {"Cs": 39.3, "Ce": 20.7, "Pu": 21.3, "Se": 39.4}}, "structure": {"cell": {"a": 7.423, "b": 12.85, "c": 8.781, "beta": 106.5}, "sites": [["Cs", "4g", 0, 0.1679, 0], ["Ce", "4h", 0, 0.3344, 0.5], ["Pu", "2c", 0, 0, 0.5], ["Se", "4i", 0.2676, 0, 0.3143], ["Se", "8j", 0.2254, 0.1657, 0.6838]], "relaxed_in": "r²SCAN+rVV10", "starting_structure": "a calculated one from the Alexandria database"}, "ground_state": {"method": "r²SCAN+rVV10", "program": "our DFT code", "energy_above_hull_meV_per_atom": 19, "magnetic_order": "antiferromagnetic"}, "notes_on_the_results": {"notes": ["The basins leave out 6% of the cell, where the density is under 0.001 electrons per bohr³.", "The remaining notes are on the crystal's structure and ground state.", "The ground state's moments on plutonium are the spins alone, without the orbital moments that spin–orbit coupling brings. The real moments on plutonium, and their order, may be quite different, or they may vanish.", "The ground state's Fermi level lies less than 0.1 eV below a gap of about 0.6 eV, with 2 holes between them for every 22 atoms. r²SCAN puts the filled 5f levels of plutonium too high and the empty ones too low, which can close a gap.", "Spin–orbit coupling takes the ground state's density of states at the Fermi level from 1.23 to 1.60 per eV per atom. So large a change may come from a sharp peak, and is then unreliable."]}, "run_times": {"this_property": ["Our DFT code, r²SCAN+rVV10 single point with Bader charges, with its SCF unconverged (22 atoms, 120 k-points, spin-polarised): 9.2 min on 16 vCPUs (Intel Xeon).", "Our DFT code, r²SCAN+rVV10 single point with Bader charges (22 atoms, 120 k-points, spin-polarised): 11 min on 32 vCPUs (Intel Xeon).", "Together these used 8.5 vCPU-hours."]}}